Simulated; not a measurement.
{"formula": "Zr2CoAu", "space_group": "Amm2", "property": "altermagnetism and spin splitting", "method": {"name": "r²SCAN", "program": "dft", "known_error": "Its classing of a given order agreed with a second analysis for all 137 antiferromagnets in our tests, so it is as sure as the calculated order and structure."}, "notes": ["In the calculated order, spins are parallel out to 3.36 Å, and opposed in all of the Co–Co pairs at 4.27 Å and in half at 5.44 Å. The real crystal's pattern can be another.", "The values leave out spin–orbit coupling.", "The remaining notes are on the crystal's structure and ground state.", "r²SCAN puts the magnetic metals Cr, Fe and Co too low in energy beside many of their compounds, so one that has been made can seem unstable, most of all where that element is among its competing phases.", "r²SCAN can give a metal moments that are too large, or that the real one lacks, and can choose the wrong order."], "values": {"is_altermagnet": false, "largest_spin_moment_within_a_sphere_μB": 1.25}, "structure": {"cell": {"a": 4.27, "b": 3.362, "c": 10.347}, "sites": [["Zr", "2a", 0, 0, 0], ["Zr", "2b", 0.5, 0, 0.2918], ["Co", "2a", 0, 0, 0.7438], ["Au", "2b", 0.5, 0, 0.5686]], "relaxed_in": "r²SCAN", "starting_structure": "a calculated one from the Alexandria database"}, "ground_state": {"method": "r²SCAN", "program": "dft", "energy_above_hull_meV_per_atom": 66, "magnetic_order": "antiferromagnetic"}, "notes_on_the_results": {"notes": ["It isn't an altermagnet, since a translation takes one spin's atoms to the other's, which makes the two spins' bands the same at every k-point. None of the orders that were searched is one."]}}